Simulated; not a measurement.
{"formula": "C10H18BaN2O18", "space_group": "C2/m", "property": "effective masses", "method": {"name": "r²SCAN+rVV10 without spin–orbit coupling or phonons, as the bare bands' conductivity masses, averaged over each edge's carriers at 300 K", "program": "The DFT code and BoltzTraP2 26.3.1"}, "notes": ["A carrier's mass is the harmonic mean over directions.", "The distance to the next band is the least at one k-point, among the states within 0.1 eV of the edge.", "Coordinates of k are in the reciprocal axes of the conventional cell.", "The remaining notes are on the crystal's structure and ground state.", "In a crystal of molecules, the gap in r²SCAN+rVV10 was typically 35 to 45% narrower than by G₀W₀ in our tests."], "structure": {"cell": {"a": 12.394, "b": 13.005, "c": 5.595, "beta": 103.72}, "sites": [["Ba", "2a", 0, 0, 0], ["C", "4i", 0.4502, 0, 0.3916], ["C", "8j", 0.1233, 0.2072, 0.3995], ["C", "8j", 0.1293, 0.257, 0.1518], ["O", "4i", 0.2227, 0, 0.9994], ["O", "8j", 0.1086, 0.1151, 0.4178], ["O", "8j", 0.1164, 0.195, 0.9738], ["O", "8j", 0.1361, 0.2737, 0.5792], ["O", "8j", 0.1457, 0.3513, 0.1471], ["N", "4i", 0.3471, 0, 0.4821], ["H", "4i", 0.2804, 0, 0.3305], ["H", "8j", 0.0508, 0.432, 0.7228], ["H", "8j", 0.129, 0.2387, 0.7443], ["H", "8j", 0.1564, 0.4354, 0.4116], ["H", "8j", 0.2412, 0.44, 0.0515]], "relaxed_in": "r²SCAN+rVV10", "starting_structure": "a measured one from the Crystallography Open Database"}, "values": {"electron_mass_mₑ": 3.7, "electron_masses_by_direction_mₑ": {"at 18° from the normal to the ab plane": 1.8, "along b": 6.8, "at 18° from a": 10}, "electron_density_of_states_mass_mₑ": 5.9, "effective_density_of_conduction_states_at_300_K_per_cm3": 3.6e+20, "conduction_bottom_at": "near k = (0.38, 0.01, −0.1)", "distance_to_the_next_conduction_band_eV": 0.0, "hole_mass_mₑ": 3.8, "hole_masses_by_direction_mₑ": {"along c": 1.4, "along b": 22, "normal to the bc plane": 28}, "hole_density_of_states_mass_mₑ": 5.2, "effective_density_of_valence_states_at_300_K_per_cm3": 3e+20, "valence_top_at": "zone-boundary point k = (0, 0, 0.5)", "distance_to_the_next_valence_band_eV": 0.02}, "ground_state": {"method": "r²SCAN+rVV10", "program": "dft", "energy_above_hull_meV_per_atom": 79, "magnetic_order": "none"}, "notes_on_the_results": {"on_the_method": {"known_error": "We have no test on crystals of molecules or on bands as narrow as its electrons' and holes', whose masses depend strongly on the functional, and whose real carriers often hop as small polarons."}}, "run_times": {"this_property": ["r²SCAN+rVV10 single point with band energies, 6 runs (49 atoms, 24 k-points): from 8 s (bands at 1 k-point) to 31 s (bands at 320 k-points) on 16 vCPUs, summing to 2.4 min.", "BoltzTraP2, band interpolation and Boltzmann transport (49 atoms, 8 bands, 564 irreducible k-points): 5 s on 4 vCPUs (AMD EPYC).", "Together these used 38 vCPU-minutes."]}}